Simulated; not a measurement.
{"formula": "Y2(SO4)3", "space_group": "Pbcn", "property": "Bader charges", "method": {"name": "r²SCAN, with Bader's analysis of the density", "program": "our DFT code", "known_error": "In our tests on over 100 crystals, our DFT code's and VASP's mean charges of an element differed by 0.01 e in the median, and by about 0.3 e at most, in perchlorates, where our DFT code's match a calculation with all the electrons."}, "notes": ["A Bader charge is not an oxidation state: in a salt it's usually smaller, and in an alloy it also counts how the atoms share the space.", "Our own script averages the atoms' charges, and gives any maximum of the density on a bond between two like atoms of a non-metal or metalloid to those atoms.", "The remaining notes are on the crystal's structure and ground state.", "The gap in r²SCAN is typically 20 to 30% too narrow, by our tests."], "values": {"mean_charges_e": {"Y": 2.41, "S": 4.16, "O": -1.44}, "mean_basin_volumes_Å3": {"Y": 12.7, "S": 3.4, "O": 17.8}}, "structure": {"cell": {"a": 12.822, "b": 9.248, "c": 9.335}, "sites": [["Y", "8d", 0.1177, 0.2494, 0.037], ["S", "4c", 0, 0.9667, 0.25], ["S", "8d", 0.1459, 0.3943, 0.3871], ["O", "8d", 0.0413, 0.3377, 0.4203], ["O", "8d", 0.0574, 0.1255, 0.8512], ["O", "8d", 0.0751, 0.058, 0.1722], ["O", "8d", 0.1472, 0.4477, 0.9057], ["O", "8d", 0.1733, 0.3595, 0.2378], ["O", "8d", 0.222, 0.3279, 0.4853]], "relaxed_in": "r²SCAN", "starting_structure": "a calculated one from the Materials Project"}, "ground_state": {"method": "r²SCAN", "program": "our DFT code", "energy_above_hull_meV_per_atom": 0, "magnetic_order": "none"}, "notes_on_the_results": {"notes": ["The basins leave out 10% of the cell, where the density is under 0.001 electrons per bohr³."]}, "run_times": {"this_property": ["Our DFT code, r²SCAN single point with Bader charges (68 atoms, 36 k-points): 66 s on 16 vCPUs (AMD EPYC)."]}}